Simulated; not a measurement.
{"step": "WBr5* → WBr4* + Br*", "covered_by": "Br*, 7 in the cell, or 5.6 a nm²", "face": "tetragonal WSi₂(112)", "about": "Part of a network of reactions for the thermal atomic layer deposition of WSi2 on itself. The slab was cut from the crystal at rev-vdW-DF2's lattice (a = 3.226, c = 7.858 Å), and is 8.4 Å thick, with its lowest 57% of atoms held and Si outermost. In rev-vdW-DF2 it had the lowest surface energy of 19 endings of 9 low-index faces that aren't polar, each in its smallest cell, at chemical potentials midway between those of the film's equilibria with its two neighbouring solids. In rev-vdW-DF2's tests of this slab with Cl, CO and an adatom, a finer k-mesh than the energies' moved an energy of adsorption by up to 0.005 eV (0.3%), a wider cell (where the site was the same) by 0.04 eV (2.4%), and more held layers by 0.09 eV (5.5%), where the percentages are of those energies' mean size. Its outer atoms shift off their symmetric places, in patterns that lie within 0.02 eV a cell of one another. The film is taken to be this form of the crystal, though it may grow in another, or be amorphous.", "method": "Plane-wave PAW DFT in our DFT code. rev-vdW-DF2 made the structures and vibrations, from starts that learned potentials proposed, and r²SCAN+rVV10, optB88-vdW and RPBE are single points on those structures. optB88-vdW is close kin to rev-vdW-DF2, so their agreement shows little. RPBE has no dispersion, so it binds large fragments too weakly, to the slab and to each other. A star marks what is adsorbed. Energies are electronic, with no zero-point energy unless they say so. PET-MAD ran with D3 dispersion. The slab is W24Si60, with its lowest 48 atoms held, in a cell of 1.24 nm² by 25 Å, with a dipole correction. Its k-mesh is 2×2 shifted for structures and 3×3 for energies, which are extrapolated from a Gaussian smearing of 0.2 eV. Each energy had a search for lower electronic states. rev-vdW-DF2's also tested for a magnet, and the other methods have spin only where it found one. In a bond or a structure the slab's atoms are marked (s) and the layer's (l), and z is from the slab's highest atom under the layer alone. Atoms count as bonded within 1.22 times the sum of their covalent radii plus 0.1 Å, and hollows of different stacking aren't told apart. Wavenumbers are with the slab held still, so by the reduced mass the stretch of a bond to one of its atoms is too low, by up to about half where that atom is much the lighter. The layer is held still too, so the stretch of a heavy atom's bond to one of its light atoms can be several times too low. The layer's copies are spectators, and whatever the equation names is added to them. Every structure has that same count, which stay whole on the slab but are arranged anew, and its energy is taken against the layer alone, as its own search arranged it, which needn't be the lowest way. What is added can squeeze the spectators into the rest of a small cell, which can cost more than on a wide face at this coverage. Only a metal atom that is added, bare or in a complex, may bond to spectators, and not if one of its ligands is their like. Any other bond to one counts as another species, and so as another step. Whether such a layer would form, or last at a process's temperature, isn't tested here. Each reactant and product is at its lowest found, in a cell of its own with the whole layer. But WBr5* was sought by landing the free molecule, so a lower form may lie behind a barrier. A path may pass through such a form, and the values still count from the given one.", "the_layer_alone_in_rev-vdW-DF2": {"copies_by_their_bonds": {"Br to 1 Si": 6, "Br to 1 Si and 1 W": 1}, "it_rebuilds_the_face": "It moves atoms of the slab by up to about 1.1 Å."}, "search": "The learned potential PET-MAD began 18 scans and 40 guesses with the bonds half made, tried tops in 64 further arrangements of the spectators, and refined the lowest. DFT tried 2 of its lowest paths, and a lower one may exist. Moves between sites, of the spectators too, are taken to be faster than the step.", "known_errors": ["Against 15 barriers of small molecules on Ru, Rh, Ir and NiAl, derived from measurements (three are those of functionals that match molecular beams, one of them RPBE), the mean absolute error was 0.41 eV (46% of the mean size) in rev-vdW-DF2, 0.50 (55%) in r²SCAN+rVV10, 0.35 (39%) in optB88-vdW and 0.16 (18%) in RPBE. On average rev-vdW-DF2 put the 7 from the gas 0.56 eV (77%) too low, the 5 splittings on the surface 0.29 eV (31%) too low and the 3 recombinations 0.28 eV (22%) too high. In rev-vdW-DF2, 29 differences between them of over 0.2 eV (0.87 on average) were 58% off, and 86% had the right sign. So rev-vdW-DF2 missed our pass mark (0.2 eV and 25%, with differences under 50% off and 85% right in sign). RPBE met it. Trends between faces are barely tested. No measured case had a halogen, a precursor or a large ligand, or was on Mo or a silicide.", "In all 26 whole reactions that were checked against tabulated enthalpies (of metal halides, carbonyls and RuO₄), all four methods put the way from the gaseous precursor to the film too far uphill, by a mean 1.6 to 1.9 eV a molecule (47% to 57% of the mean size). Their spread doesn't show this error, and how it's shared among the steps is unknown.", "That check is of clean faces. Among spectators only two values were checked, water's binding among O on Ru and CO's barrier to burning among O on Rh (with 0.44 of a layer, against the measured 0.5), and the mean absolute error was 0.18 eV (20% of the mean size) in rev-vdW-DF2, 0.33 (37%) in r²SCAN+rVV10, 0.18 (21%) in optB88-vdW and 0.27 (30%) in RPBE. These are too few for a pass.", "A lower arrangement may exist. A fragment that is no step's reactant has seldom had such a start.", "Of 161 random states and tops on covered faces, a search twice as long from another seed found one lower by over 0.1 eV for 29 (18%), by 1.12 eV at most, and only a higher one for 25. It found one for 1 of the 2 that had none.", "In 14 random cases with no spin in the narrower cells, VASP's r²SCAN+rVV10 gave the saddles' heights over their two ends within 0.008 eV of this program's on average (1.0% of their mean size), and 0.04 eV at worst."], "outcome": "The top is a saddle that was converged on DFT's forces, with a negative curvature along its mode. DFT relaxations from its two sides gave the structures before and after it. Those could stop at 0.05 eV/Å, so either may be a shelf and no true minimum.", "top_above_the_reactants_eV": {"covered": {"rev-vdW-DF2": 1.25, "r²SCAN+rVV10": 1.53, "optB88-vdW": 1.5, "RPBE": 2.98, "range": "1.73 eV, 95% of their mean size (0.28 eV without RPBE)"}, "clean": {"rev-vdW-DF2": 0.11, "r²SCAN+rVV10": 0.09, "optB88-vdW": 0.09, "RPBE": -0.02}}, "top_above_the_free_molecule_eV": {"covered": {"rev-vdW-DF2": 0.8, "r²SCAN+rVV10": 0.82, "optB88-vdW": 0.87, "RPBE": 4.23, "range": "3.43 eV, 204% of their mean size (0.07 eV without RPBE)", "signs": "agree"}, "clean": {"rev-vdW-DF2": -3.3, "r²SCAN+rVV10": -3.66, "optB88-vdW": -3.29, "RPBE": -1.77}}, "rise_of_the_top_from_the_clean_face_eV": {"rev-vdW-DF2": 4.1, "r²SCAN+rVV10": 4.49, "optB88-vdW": 4.17, "RPBE": 6.0, "range": "1.90 eV, 41% of their mean size (0.39 eV without RPBE)", "signs": "agree"}, "entrance": "PET-MAD pressed the molecule through the layer onto the slab and lifted it off in several ways, and DFT relaxed only the highest point of the lowest one or two, with the height of its centre held and springs that keep its bonds from stretching far, which can raise it. A point whose layer then moved by over 0.8 Å is passed over, so the easiest way in may be lower. It lay 4.5 Å from the slab, and at 1.58 eV against the free molecule in rev-vdW-DF2. It was still 1.5 Å above the layer there, so that energy probably comes from bending the molecule or rearranging the layer, which weren't told apart. It may be a real cost of getting ready to bind, or may be the search's.", "rates": {"about": "By transition-state theory, at kT/h over the highest in free energy of the top and the two sides, with no tunnelling, diffusion or count of equivalent paths. Where two fragments meet, a constant is per site, and is to be multiplied by both coverages. The adsorbate's atoms vibrate harmonically on a rigid slab, with imaginary modes and those under 50 cm⁻¹ raised to that, which understates the entropy of what is loosely bound. They leave out the layer's own vibrations and the entropy of its arrangements. The products apart have no energy here, so no rise to them is counted.", "°C": [200, 300, 400], "forward": {"rev-vdW-DF2_zero_point_change_to_the_top_eV": 0.0, "rev-vdW-DF2_prefactor_over_the_top_at_300_°C_per_s": "1.5e+11", "log10_rate_constant_per_s": {"rev-vdW-DF2": [-2.2, 0.2, 1.8], "r²SCAN+rVV10": [-5.1, -2.3, -0.3], "optB88-vdW": [-4.8, -2.0, -0.1], "RPBE": [-20.6, -15.0, -11.1], "range": [18.4, 15.2, 12.9], "range_without_RPBE": [2.9, 2.5, 2.1]}}, "from_the_gas": {"about": "Of an ideal gas that is trapped at every collision, and then either leaves or takes this step, on 15 sites a nm². It assumes a free way to where the path begins, which may be a ready hole in the layer, so the real chance may be orders of magnitude lower.", "collisions_per_site_and_s_at_10_Pa": [3300.0, 3000.0, 2800.0], "log10_chance_per_collision_if_the_way_in_is_free": {"rev-vdW-DF2": [-15.9, -14.2, -13.0], "r²SCAN+rVV10": [-16.2, -14.4, -13.2], "optB88-vdW": [-16.7, -14.8, -13.5], "RPBE": [-52.4, -44.3, -38.6], "range": [36.5, 30.1, 25.6], "range_without_RPBE": [0.8, 0.6, 0.5]}}}, "in_rev-vdW-DF2": {"apart": {"WBr5*": "Br to 1 Si"}, "along_the_path": {"before": {"eV_against_the_top_on_the_structures_mesh": -0.54, "parting_W1–Br2_Å": 2.49, "bonded": "W to 2 Si; Br to 1 Si (×2)"}, "top": {"eV_against_the_top_on_the_structures_mesh": 0.0, "parting_W1–Br2_Å": 3.02, "bonded": "W to 2 Si and 1 W; Br to 1 Si (×3)"}, "after": {"eV_against_the_top_on_the_structures_mesh": -0.75, "parting_W1–Br2_Å": 4.13, "bonded": "W to 4 Si and 1 W; Br to 1 Si (×3)"}}, "at_the_top": {"bonds_to_the_slab_Å": {"W1–Si(s)": [2.43, 2.62], "W1–W(s)": [2.85], "Br2–Si(s)": [2.35], "Br3–Si(s)": [2.34], "Br6–Si(s)": [2.32]}, "own_bonds_Å": {"W1–Br2": 3.02, "W1–Br3": 2.62, "W1–Br4": 2.74, "W1–Br5": 2.44, "W1–Br6": 2.75}, "bader_charge_e": -1.31, "bader_charges_e": {"W1": 1.0, "Br2": -0.5, "Br3": -0.48, "Br4": -0.45, "Br5": -0.36, "Br6": -0.51}, "work_function_eV": {"the_layer_alone": 5.39, "with_it": 5.44}, "wavenumbers_cm-1": "47i 37 47 62 75 86 87 94 95 120 126 144 152 168 186 189 210 251", "to_the_nearest_spectators_Å": ["Br3–Br(l) 3.05", "Br6–Br(l) 3.36", "Br3–Br(l) 3.44"], "structure_Å": "W1 0.00 0.00 1.16; Br2 2.69 1.04 2.08; Br3 -0.89 2.46 1.25; Br4 -0.38 0.90 3.73; Br5 0.56 -1.98 2.47; Br6 -2.54 -0.72 1.92; W(s) -0.89 -0.20 -1.54; Si(s) 1.45 -1.11 -0.72; Si(s) 1.68 1.28 -0.03; Si(s) -1.88 2.04 -0.83; Si(s) -2.68 -1.33 -0.32; Br(l) -1.55 5.40 0.74; Br(l) -5.21 -2.56 1.02; Br(l) 1.99 4.32 0.92"}}, "notes": ["WBr5* is bound differently on the clean face (W to 2 Si and 1 W; Br to 1 Si (×4)), so the two faces' values are of unlike states.", "In RPBE the reactant lies above the free molecule at this structure, so barriers and rates from that state mean little there."], "doubts": ["Some of these results are doubtful; see the notes after them."], "notes_on_the_results": {"doubts": ["WBr5*, with the layer, moves an atom of the slab by about 0.96 Å, so it doesn't simply lie on the face as that was cut.", "The top, with the layer, moves an atom of the slab by about 1.59 Å, so it doesn't simply lie on the face as that was cut."]}, "run_times": ["a search for a fragment's layers with the learned potential PET-MAD (100 atoms): 1,198 s on 16 vCPUs (AMD EPYC).", "anneals by molecular dynamics, and relaxations with a learned potential, and not DFT (91 atoms): 118 s on one shared H100.", "relaxations with a learned potential, and not DFT (91 atoms): 1 s on one shared H100.", "rev-vdW-DF2 relaxation of a slab in our DFT code, 5 runs (91 atoms): 59 to 438 s each on 16 vCPUs (AMD EPYC, Intel Xeon).", "rev-vdW-DF2 single point on a slab in our DFT code, with a search for lower electronic states, 5 runs (91 to 97 atoms): 19 to 591 s each on 16 vCPUs (AMD EPYC, Intel Xeon).", "a search for a fragment's poses with the learned potential PET-MAD (90 atoms): 1,563 s on 16 vCPUs (Intel Xeon).", "a search for a step's saddles with the learned potential PET-MAD, 2 runs (90 to 97 atoms): 1,406 to 1,614 s each on 16 vCPUs (Intel Xeon).", "a search for a fragment's poses among spectators with the learned potential PET-MAD (97 atoms): 1,669 s on 16 vCPUs (Intel Xeon).", "rev-vdW-DF2 search for a saddle and its ends in our DFT code, with the learned potential PET-MAD choosing the steps (97 atoms): 1,654 s on 16 vCPUs (Intel Xeon).", "r²SCAN+rVV10 single point on a slab in our DFT code, with a search for lower electronic states, 3 runs (91 to 97 atoms): 179 to 387 s each on 16 vCPUs (AMD EPYC, Intel Xeon).", "optB88-vdW single point on a slab in our DFT code, with a search for lower electronic states, 3 runs (91 to 97 atoms): 47 to 125 s each on 16 vCPUs (AMD EPYC, Intel Xeon).", "RPBE single point on a slab in our DFT code, with a search for lower electronic states, 3 runs (91 to 97 atoms): 28 to 102 s each on 16 vCPUs (AMD EPYC, Intel Xeon).", "rev-vdW-DF2 force constants of an adsorbate by finite differences in our DFT code (97 atoms): 737 s on 16 vCPUs (Intel Xeon)."]}